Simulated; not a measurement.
{"material": "amorphous Ba₀.₆Hf₀.₄O₁.₄ on 4H-SiC", "family": "amorphous insulators on GaN and silicon carbide", "design": {"channel": "4H-SiC", "host": "Ba", "guest": "Hf", "share": 0.4, "nitrogen": 0}, "what": "one periodic stack of amorphous Ba₀.₆Hf₀.₄O₁.₄ and 4H-SiC(0001), with two interfaces", "formula": "Ba21Hf14C120H24O61Si120", "method": "Quenched from the melt with the learned potential PET-MAD, and partly relaxed in r²SCAN with the channel's inner planes held. The barriers use this stack's line-up, HSE06 edges for the channel, and dielectric-dependent PBE0 edges for the vibrating glass. The channel is two mirrored halves, whose backs are capped with hydrogen and face each other across a gap.", "check_against_measurements": {"summary": "Barriers for holes were compared with 18 photoemission values from three groups, mostly of simple oxides on GaN. A change of insulator within one group's values was 0.63 eV off, against 1.03 eV for predicting no change, but among the metal oxides alone it was hardly better than predicting no change. Barriers for electrons failed the same check (1.6 eV off, no better than no change), and oxynitrides, the interface's own dipole and the other properties are unchecked.", "properties": {"barrier for holes": {"bar": "missed, with an error in a change of 0.63 eV, where 0.5 was allowed and predicting no change gives 1.03", "least_change_taken_as_resolved": "0.65 eV"}}, "failed": {"barrier for electrons": "an error in a change of 1.63 eV, against a bar of 0.50 and 1.60 for predicting no change"}}, "known_limit": "Against 12 measured cases on GaN and SiC, ten of this method's conduction edges were within about 0.8 eV, as often high as low. MgO's was about 3 eV too low, and that of an oxide of Al and Ti 1.5 eV too high. So a change in the barrier for electrons between insulators was no better than predicting none.", "caveats": ["By our own rule, a cell is partly crystallised if its cations' strongest Bragg peak is over half a perfect crystal's. Glassy ones have 0.15 to 0.4 of it, and some lie between.", "The hybrid's gaps of these glasses can miss those of real films by about 2 eV either way. Silica's is 9.9 eV against a measured 8.9 (Afanas'ev and Stesmans, 2000), and MgO's barriers on GaN are 2.3 eV for holes and 0.1 for electrons, against a measured 1.2 and 2.8 (Supardan and colleagues, 2019)."], "quench_ps": 13.8, "partly_crystallised": false, "strongest_bragg_peak_of_the_cations": 0.243, "barriers_ev": {"electrons": 0.038, "holes": 2.059}, "r2scan_gap_at_one_k_point_ev": 1.739, "largest_force_left_ev_angstrom": 0.057, "structure_from_learned_potential": {"lattice_angstrom": [[9.228, 5.328, 0.0], [-9.228, 5.328, 0.0], [0.0, 0.0, 47.414]], "sites_fractional": [["Si", 0.9952, 0.4961, 0.5791], ["Si", 0.1599, 0.8211, 0.5792], ["Si", 0.0028, 0.9997, 0.5796], ["Si", 0.1656, 0.335, 0.5803], ["Si", 0.3394, 0.6693, 0.5796], ["Si", 0.3319, 0.169, 0.5784], ["Si", 0.5056, 0.5054, 0.5779], ["Si", 0.6764, 0.8378, 0.5792], ["Si", 0.4994, 0.0022, 0.5813], ["Si", 0.663, 0.3394, 0.5792], ["Si", 0.8342, 0.6671, 0.564], ["Si", 0.8319, 0.1659, 0.5799], ["C", 0.1669, 0.6613, 0.5654], ["C", 0.329, 0.996, 0.5666], ["C", 0.165, 0.1678, 0.5655], ["C", 0.3349, 0.5007, 0.5659], ["C", 0.5058, 0.8373, 0.5664], ["C", 0.4986, 0.3353, 0.5644], ["C", 0.6685, 0.6703, 0.5629], ["C", 0.8379, 0.0028, 0.5653], ["C", 0.6654, 0.1699, 0.5666], ["C", 0.8327, 0.499, 0.5634], ["C", 0.0022, 0.8346, 0.5638], ["C", 0.9984, 0.3322, 0.5657], ["Si", 0.1676, 0.6656, 0.5255], ["Si", 0.3331, 0.999, 0.526], ["Si", 0.166, 0.1675, 0.5256], ["Si", 0.3327, 0.4994, 0.5257], ["Si", 0.5012, 0.8348, 0.526], ["Si", 0.499, 0.3328, 0.5251], ["Si", 0.665, 0.6674, 0.5232], ["Si", 0.8342, 0.0014, 0.5255], ["Si", 0.6657, 0.1666, 0.5261], ["Si", 0.8332, 0.4976, 0.5235], ["Si", 0.0025, 0.8359, 0.5236], ["Si", 0.0002, 0.3329, 0.5257], ["C", 0.1667, 0.5, 0.5117], ["C", 0.3333, 0.8333, 0.5117], ["C", 0.1667, 1.0, 0.5117], ["C", 0.3333, 0.3333, 0.5117], ["C", 0.5, 0.6667, 0.5117], ["C", 0.5, 0.1667, 0.5117], ["C", 0.6667, 0.5, 0.5117], ["C", 0.8333, 0.8333, 0.5117], ["C", 0.6667, 1.0, 0.5117], ["C", 0.8333, 0.3333, 0.5117], ["C", 0.0, 0.6667, 0.5117], ["C", 0.0, 0.1667, 0.5117], ["Si", 0.1667, 0.5, 0.4718], ["Si", 0.3333, 0.8333, 0.4718], ["Si", 0.1667, 1.0, 0.4718], ["Si", 0.3333, 0.3333, 0.4718], ["Si", 0.5, 0.6667, 0.4718], ["Si", 0.5, 0.1667, 0.4718], ["Si", 0.6667, 0.5, 0.4718], ["Si", 0.8333, 0.8333, 0.4718], ["Si", 0.6667, 1.0, 0.4718], ["Si", 0.8333, 0.3333, 0.4718], ["Si", 0.0, 0.6667, 0.4718], ["Si", 0.0, 0.1667, 0.4718], ["C", 0.1667, 0.6667, 0.4585], ["C", 0.3333, 0.0, 0.4585], ["C", 0.1667, 0.1667, 0.4585], ["C", 0.3333, 0.5, 0.4585], ["C", 0.5, 0.8333, 0.4585], ["C", 0.5, 0.3333, 0.4585], ["C", 0.6667, 0.6667, 0.4585], ["C", 0.8333, 0.0, 0.4585], ["C", 0.6667, 0.1667, 0.4585], ["C", 0.8333, 0.5, 0.4585], ["C", 0.0, 0.8333, 0.4585], ["C", 0.0, 0.3333, 0.4585], ["Si", 0.1667, 0.6667, 0.4187], ["Si", 0.3333, 0.0, 0.4187], ["Si", 0.1667, 0.1667, 0.4187], ["Si", 0.3333, 0.5, 0.4187], ["Si", 0.5, 0.8333, 0.4187], ["Si", 0.5, 0.3333, 0.4187], ["Si", 0.6667, 0.6667, 0.4187], ["Si", 0.8333, 0.0, 0.4187], ["Si", 0.6667, 0.1667, 0.4187], ["Si", 0.8333, 0.5, 0.4187], ["Si", 0.0, 0.8333, 0.4187], ["Si", 0.0, 0.3333, 0.4187], ["C", 1.0, 0.5, 0.4055], ["C", 0.1667, 0.8333, 0.4055], ["C", 0.0, 0.0, 0.4055], ["C", 0.1667, 0.3333, 0.4055], ["C", 0.3333, 0.6667, 0.4055], ["C", 0.3333, 0.1667, 0.4055], ["C", 0.5, 0.5, 0.4055], ["C", 0.6667, 0.8333, 0.4055], ["C", 0.5, 1.0, 0.4055], ["C", 0.6667, 0.3333, 0.4055], ["C", 0.8333, 0.6667, 0.4055], ["C", 0.8333, 0.1667, 0.4055], ["Si", 1.0, 0.5, 0.3656], ["Si", 0.1667, 0.8333, 0.3656], ["Si", 0.0, 0.0, 0.3656], ["Si", 0.1667, 0.3333, 0.3656], ["Si", 0.3333, 0.6667, 0.3656], ["Si", 0.3333, 0.1667, 0.3656], ["Si", 0.5, 0.5, 0.3656], ["Si", 0.6667, 0.8333, 0.3656], ["Si", 0.5, 1.0, 0.3656], ["Si", 0.6667, 0.3333, 0.3656], ["Si", 0.8333, 0.6667, 0.3656], ["Si", 0.8333, 0.1667, 0.3656], ["C", 0.1667, 0.6667, 0.3523], ["C", 0.3333, 0.0, 0.3523], ["C", 0.1667, 0.1667, 0.3523], ["C", 0.3333, 0.5, 0.3523], ["C", 0.5, 0.8333, 0.3523], ["C", 0.5, 0.3333, 0.3523], ["C", 0.6667, 0.6667, 0.3523], ["C", 0.8333, 0.0, 0.3523], ["C", 0.6667, 0.1667, 0.3523], ["C", 0.8333, 0.5, 0.3523], ["C", 0.0, 0.8333, 0.3523], ["C", 0.0, 0.3333, 0.3523], ["H", 0.1667, 0.6667, 0.3297], ["H", 0.3333, 0.0, 0.3297], ["H", 0.1667, 0.1667, 0.3297], ["H", 0.3333, 0.5, 0.3297], ["H", 0.5, 0.8333, 0.3297], ["H", 0.5, 0.3333, 0.3297], ["H", 0.6667, 0.6667, 0.3297], ["H", 0.8333, 0.0, 0.3297], ["H", 0.6667, 0.1667, 0.3297], ["H", 0.8333, 0.5, 0.3297], ["H", 0.0, 0.8333, 0.3297], ["H", 0.0, 0.3333, 0.3297], ["Si", 0.0017, 0.5005, 0.9989], ["Si", 0.1659, 0.8293, 0.9976], ["Si", 0.0009, 0.0034, 0.9984], ["Si", 0.1669, 0.3308, 0.0008], ["Si", 0.3385, 0.6684, 0.0003], ["Si", 0.3323, 0.1703, 0.9982], ["Si", 0.4993, 0.5007, 0.0], ["Si", 0.6656, 0.8316, 0.9996], ["Si", 0.4992, 0.9946, 0.999], ["Si", 0.6674, 0.335, 0.9988], ["Si", 0.832, 0.6672, 1.0], ["Si", 0.8322, 0.1649, 0.0084], ["C", 0.1678, 0.6654, 0.0129], ["C", 0.3328, 0.0, 0.0112], ["C", 0.1666, 0.1657, 0.0137], ["C", 0.3331, 0.4991, 0.0135], ["C", 0.5021, 0.8337, 0.0141], ["C", 0.5014, 0.3338, 0.0128], ["C", 0.666, 0.6666, 0.0135], ["C", 0.8324, 0.9982, 0.0137], ["C", 0.665, 0.167, 0.0126], ["C", 0.8344, 0.4996, 0.0125], ["C", 0.001, 0.8343, 0.0119], ["C", 0.9996, 0.3332, 0.0134], ["Si", 0.1668, 0.6671, 0.0527], ["Si", 0.3324, 0.9995, 0.052], ["Si", 0.1673, 0.1661, 0.053], ["Si", 0.3338, 0.5, 0.0531], ["Si", 0.4999, 0.833, 0.0533], ["Si", 0.5002, 0.3336, 0.0527], ["Si", 0.6661, 0.6664, 0.0531], ["Si", 0.8332, 0.9987, 0.0539], ["Si", 0.6652, 0.1668, 0.0536], ["Si", 0.8335, 0.5004, 0.0527], ["Si", 0.001, 0.8338, 0.0523], ["Si", 0.0008, 0.3343, 0.054], ["C", 0.1667, 0.5, 0.0663], ["C", 0.3333, 0.8333, 0.0663], ["C", 0.1667, 1.0, 0.0663], ["C", 0.3333, 0.3333, 0.0663], ["C", 0.5, 0.6667, 0.0663], ["C", 0.5, 0.1667, 0.0663], ["C", 0.6667, 0.5, 0.0663], ["C", 0.8333, 0.8333, 0.0663], ["C", 0.6667, 1.0, 0.0663], ["C", 0.8333, 0.3333, 0.0663], ["C", 0.0, 0.6667, 0.0663], ["C", 0.0, 0.1667, 0.0663], ["Si", 0.1667, 0.5, 0.1062], ["Si", 0.3333, 0.8333, 0.1062], ["Si", 0.1667, 1.0, 0.1062], ["Si", 0.3333, 0.3333, 0.1062], ["Si", 0.5, 0.6667, 0.1062], ["Si", 0.5, 0.1667, 0.1062], ["Si", 0.6667, 0.5, 0.1062], ["Si", 0.8333, 0.8333, 0.1062], ["Si", 0.6667, 1.0, 0.1062], ["Si", 0.8333, 0.3333, 0.1062], ["Si", 0.0, 0.6667, 0.1062], ["Si", 0.0, 0.1667, 0.1062], ["C", 0.1667, 0.6667, 0.1195], ["C", 0.3333, 0.0, 0.1195], ["C", 0.1667, 0.1667, 0.1195], ["C", 0.3333, 0.5, 0.1195], ["C", 0.5, 0.8333, 0.1195], ["C", 0.5, 0.3333, 0.1195], ["C", 0.6667, 0.6667, 0.1195], ["C", 0.8333, 0.0, 0.1195], ["C", 0.6667, 0.1667, 0.1195], ["C", 0.8333, 0.5, 0.1195], ["C", 0.0, 0.8333, 0.1195], ["C", 0.0, 0.3333, 0.1195], ["Si", 0.1667, 0.6667, 0.1593], ["Si", 0.3333, 0.0, 0.1593], ["Si", 0.1667, 0.1667, 0.1593], ["Si", 0.3333, 0.5, 0.1593], ["Si", 0.5, 0.8333, 0.1593], ["Si", 0.5, 0.3333, 0.1593], ["Si", 0.6667, 0.6667, 0.1593], ["Si", 0.8333, 0.0, 0.1593], ["Si", 0.6667, 0.1667, 0.1593], ["Si", 0.8333, 0.5, 0.1593], ["Si", 0.0, 0.8333, 0.1593], ["Si", 0.0, 0.3333, 0.1593], ["C", 1.0, 0.5, 0.1725], ["C", 0.1667, 0.8333, 0.1725], ["C", 0.0, 0.0, 0.1725], ["C", 0.1667, 0.3333, 0.1725], ["C", 0.3333, 0.6667, 0.1725], ["C", 0.3333, 0.1667, 0.1725], ["C", 0.5, 0.5, 0.1725], ["C", 0.6667, 0.8333, 0.1725], ["C", 0.5, 1.0, 0.1725], ["C", 0.6667, 0.3333, 0.1725], ["C", 0.8333, 0.6667, 0.1725], ["C", 0.8333, 0.1667, 0.1725], ["Si", 1.0, 0.5, 0.2124], ["Si", 0.1667, 0.8333, 0.2124], ["Si", 0.0, 0.0, 0.2124], ["Si", 0.1667, 0.3333, 0.2124], ["Si", 0.3333, 0.6667, 0.2124], ["Si", 0.3333, 0.1667, 0.2124], ["Si", 0.5, 0.5, 0.2124], ["Si", 0.6667, 0.8333, 0.2124], ["Si", 0.5, 1.0, 0.2124], ["Si", 0.6667, 0.3333, 0.2124], ["Si", 0.8333, 0.6667, 0.2124], ["Si", 0.8333, 0.1667, 0.2124], ["C", 0.1667, 0.6667, 0.2257], ["C", 0.3333, 0.0, 0.2257], ["C", 0.1667, 0.1667, 0.2257], ["C", 0.3333, 0.5, 0.2257], ["C", 0.5, 0.8333, 0.2257], ["C", 0.5, 0.3333, 0.2257], ["C", 0.6667, 0.6667, 0.2257], ["C", 0.8333, 0.0, 0.2257], ["C", 0.6667, 0.1667, 0.2257], ["C", 0.8333, 0.5, 0.2257], ["C", 0.0, 0.8333, 0.2257], ["C", 0.0, 0.3333, 0.2257], ["H", 0.1667, 0.6667, 0.2483], ["H", 0.3333, 0.0, 0.2483], ["H", 0.1667, 0.1667, 0.2483], ["H", 0.3333, 0.5, 0.2483], ["H", 0.5, 0.8333, 0.2483], ["H", 0.5, 0.3333, 0.2483], ["H", 0.6667, 0.6667, 0.2483], ["H", 0.8333, 0.0, 0.2483], ["H", 0.6667, 0.1667, 0.2483], ["H", 0.8333, 0.5, 0.2483], ["H", 0.0, 0.8333, 0.2483], ["H", 0.0, 0.3333, 0.2483], ["O", 0.8657, 0.8474, 0.8616], ["O", 0.17, 0.1764, 0.9132], ["O", 0.1215, 0.7854, 0.6125], ["Hf", 0.0061, 0.4076, 0.7127], ["O", 0.443, 0.6805, 0.6975], ["O", 0.0975, 0.241, 0.8162], ["O", 0.2496, 0.3305, 0.7518], ["Ba", 0.1993, 0.5737, 0.7878], ["O", 0.1613, 0.3386, 0.615], ["Hf", 0.2882, 0.9679, 0.8042], ["O", 0.7797, 0.5898, 0.9082], ["O", 0.236, 0.4871, 0.9205], ["Hf", 0.6176, 0.8118, 0.724], ["Ba", 0.549, 0.844, 0.6478], ["O", 0.7321, 0.6035, 0.7832], ["O", 0.865, 0.2, 0.6999], ["O", 0.5576, 0.7362, 0.901], ["O", 0.3554, 0.6807, 0.9663], ["O", 0.9868, 0.0111, 0.9654], ["O", 0.8157, 0.6567, 0.9658], ["O", 0.4793, 0.1977, 0.6669], ["O", 0.8831, 0.3453, 0.7481], ["O", 0.8279, 0.1566, 0.6142], ["O", 0.2441, 0.0332, 0.7081], ["Ba", 0.6209, 0.5879, 0.8715], ["Hf", 0.4354, 0.2112, 0.7049], ["O", 0.669, 0.8336, 0.9657], ["O", 0.4975, 0.4988, 0.9652], ["O", 0.9636, 0.4846, 0.6126], ["O", 0.3332, 0.1912, 0.9643], ["O", 0.1642, 0.3786, 0.6904], ["Hf", 0.7118, 0.1459, 0.7329], ["Ba", 0.7268, 0.2647, 0.6499], ["O", 0.5785, 0.9697, 0.708], ["O", 0.4322, 0.3889, 0.6996], ["O", 0.6708, 0.3764, 0.6122], ["Hf", 0.1823, 0.6437, 0.9392], ["Ba", 0.9638, 0.6324, 0.86], ["Hf", 0.9433, 0.2965, 0.8356], ["Ba", 0.9777, 0.8499, 0.928], ["O", 0.4495, 0.9293, 0.8172], ["Hf", 0.5613, 0.6309, 0.7832], ["O", 0.4005, 0.4756, 0.8032], ["O", 0.6692, 0.0351, 0.916], ["Ba", 0.1489, 0.5597, 0.6465], ["O", 0.1064, 0.5037, 0.8377], ["O", 0.1596, 0.3275, 0.9672], ["O", 0.3497, 0.6766, 0.6139], ["Ba", 0.389, 0.3818, 0.6452], ["O", 0.3548, 0.8182, 0.9187], ["O", 0.5143, 0.9925, 0.9655], ["O", 0.1601, 0.8078, 0.9631], ["O", 0.1534, 0.8962, 0.8351], ["Ba", 0.3033, 0.8365, 0.7296], ["O", 0.1908, 0.5534, 0.7331], ["Hf", 0.3343, 0.4866, 0.719], ["O", 0.1982, 0.8044, 0.7775], ["Hf", 0.2532, 0.2567, 0.7913], ["Ba", 0.9852, 0.1358, 0.6481], ["O", 0.7901, 0.8205, 0.7072], ["O", 0.7551, 0.9913, 0.7523], ["O", 0.0114, 0.4945, 0.9647], ["O", 0.952, 0.5238, 0.6896], ["O", 0.0804, 0.6293, 0.9041], ["Ba", 0.0304, 0.0627, 0.7303], ["Ba", 0.4402, 0.0978, 0.9267], ["Hf", 0.2986, 0.3454, 0.9358], ["O", 0.4956, 0.0041, 0.6159], ["Ba", 0.7676, 0.566, 0.7258], ["Ba", 0.1178, 0.101, 0.8629], ["Hf", 0.6111, 0.9579, 0.7911], ["Ba", 0.9171, 0.8645, 0.8065], ["O", 0.487, 0.3848, 0.9151], ["O", 0.5463, 0.596, 0.7401], ["O", 0.6449, 0.7979, 0.8106], ["Hf", 0.6613, 0.4937, 0.9411], ["O", 0.937, 0.2024, 0.871], ["O", 0.5427, 0.5408, 0.6109], ["O", 0.669, 0.3363, 0.9637], ["O", 0.8105, 0.3782, 0.8391], ["O", 0.3869, 0.1949, 0.8093], ["Ba", 0.8259, 0.6723, 0.6273], ["Ba", 0.6952, 0.9613, 0.8645], ["O", 0.3311, 0.1798, 0.6123], ["O", 0.4896, 0.7703, 0.7644], ["Ba", 0.6638, 0.3231, 0.7959], ["O", 0.5585, 0.0778, 0.7653], ["Hf", 0.5461, 0.8475, 0.9345], ["O", 0.7767, 0.1207, 0.8127], ["O", 0.0086, 0.9782, 0.6135], ["Ba", 0.9373, 0.2399, 0.9272], ["O", 0.7035, 0.831, 0.6128], ["Ba", 0.2984, 0.6409, 0.8752], ["O", 0.6244, 0.2754, 0.7228], ["O", 0.1489, 0.0459, 0.7791], ["Ba", 0.2656, 0.9844, 0.644]]}, "structure_after_r2scan": {"lattice_angstrom": [[9.228, 5.328, 0.0], [-9.228, 5.328, 0.0], [0.0, 0.0, 47.414]], "sites_fractional": [["Si", 0.9951, 0.4959, 0.5786], ["Si", 0.1595, 0.821, 0.579], ["Si", 0.0022, 0.9992, 0.5792], ["Si", 0.1645, 0.3346, 0.5797], ["Si", 0.3386, 0.6682, 0.5796], ["Si", 0.3312, 0.1695, 0.5785], ["Si", 0.5055, 0.5044, 0.5777], ["Si", 0.6761, 0.837, 0.579], ["Si", 0.4994, 0.0021, 0.581], ["Si", 0.663, 0.3385, 0.5788], ["Si", 0.8338, 0.6668, 0.5646], ["Si", 0.8315, 0.1653, 0.5796], ["C", 0.1671, 0.6615, 0.5654], ["C", 0.3289, 0.9965, 0.5669], ["C", 0.1647, 0.1676, 0.5653], ["C", 0.3347, 0.5003, 0.5658], ["C", 0.505, 0.8365, 0.5665], ["C", 0.4982, 0.3343, 0.5644], ["C", 0.6681, 0.6697, 0.5628], ["C", 0.8371, 0.0024, 0.5652], ["C", 0.6654, 0.1693, 0.5665], ["C", 0.8325, 0.4989, 0.5633], ["C", 0.0017, 0.834, 0.5637], ["C", 0.9976, 0.3318, 0.5654], ["Si", 0.1677, 0.6655, 0.5256], ["Si", 0.3329, 0.9989, 0.5261], ["Si", 0.1658, 0.1675, 0.5256], ["Si", 0.3327, 0.4992, 0.5257], ["Si", 0.5012, 0.8348, 0.5261], ["Si", 0.4987, 0.3326, 0.5251], ["Si", 0.6651, 0.6673, 0.5232], ["Si", 0.8342, 0.0014, 0.5255], ["Si", 0.6657, 0.1665, 0.5261], ["Si", 0.8331, 0.4978, 0.5234], ["Si", 0.0022, 0.8355, 0.5235], ["Si", 0.0001, 0.3328, 0.5256], ["C", 0.1667, 0.5, 0.5117], ["C", 0.3333, 0.8333, 0.5117], ["C", 0.1667, 1.0, 0.5117], ["C", 0.3333, 0.3333, 0.5117], ["C", 0.5, 0.6667, 0.5117], ["C", 0.5, 0.1667, 0.5117], ["C", 0.6667, 0.5, 0.5117], ["C", 0.8333, 0.8333, 0.5117], ["C", 0.6667, 1.0, 0.5117], ["C", 0.8333, 0.3333, 0.5117], ["C", 0.0, 0.6667, 0.5117], ["C", 0.0, 0.1667, 0.5117], ["Si", 0.1667, 0.5, 0.4718], ["Si", 0.3333, 0.8333, 0.4718], ["Si", 0.1667, 1.0, 0.4718], ["Si", 0.3333, 0.3333, 0.4718], ["Si", 0.5, 0.6667, 0.4718], ["Si", 0.5, 0.1667, 0.4718], ["Si", 0.6667, 0.5, 0.4718], ["Si", 0.8333, 0.8333, 0.4718], ["Si", 0.6667, 1.0, 0.4718], ["Si", 0.8333, 0.3333, 0.4718], ["Si", 0.0, 0.6667, 0.4718], ["Si", 0.0, 0.1667, 0.4718], ["C", 0.1667, 0.6667, 0.4585], ["C", 0.3333, 0.0, 0.4585], ["C", 0.1667, 0.1667, 0.4585], ["C", 0.3333, 0.5, 0.4585], ["C", 0.5, 0.8333, 0.4585], ["C", 0.5, 0.3333, 0.4585], ["C", 0.6667, 0.6667, 0.4585], ["C", 0.8333, 0.0, 0.4585], ["C", 0.6667, 0.1667, 0.4585], ["C", 0.8333, 0.5, 0.4585], ["C", 0.0, 0.8333, 0.4585], ["C", 0.0, 0.3333, 0.4585], ["Si", 0.1667, 0.6667, 0.4187], ["Si", 0.3333, 0.0, 0.4187], ["Si", 0.1667, 0.1667, 0.4187], ["Si", 0.3333, 0.5, 0.4187], ["Si", 0.5, 0.8333, 0.4187], ["Si", 0.5, 0.3333, 0.4187], ["Si", 0.6667, 0.6667, 0.4187], ["Si", 0.8333, 0.0, 0.4187], ["Si", 0.6667, 0.1667, 0.4187], ["Si", 0.8333, 0.5, 0.4187], ["Si", 0.0, 0.8333, 0.4187], ["Si", 0.0, 0.3333, 0.4187], ["C", 1.0, 0.5, 0.4055], ["C", 0.1667, 0.8333, 0.4055], ["C", 0.0, 0.0, 0.4055], ["C", 0.1667, 0.3333, 0.4055], ["C", 0.3333, 0.6667, 0.4055], ["C", 0.3333, 0.1667, 0.4055], ["C", 0.5, 0.5, 0.4055], ["C", 0.6667, 0.8333, 0.4055], ["C", 0.5, 1.0, 0.4055], ["C", 0.6667, 0.3333, 0.4055], ["C", 0.8333, 0.6667, 0.4055], ["C", 0.8333, 0.1667, 0.4055], ["Si", 1.0, 0.5, 0.3656], ["Si", 0.1667, 0.8333, 0.3656], ["Si", 0.0, 0.0, 0.3656], ["Si", 0.1667, 0.3333, 0.3656], ["Si", 0.3333, 0.6667, 0.3656], ["Si", 0.3333, 0.1667, 0.3656], ["Si", 0.5, 0.5, 0.3656], ["Si", 0.6667, 0.8333, 0.3656], ["Si", 0.5, 1.0, 0.3656], ["Si", 0.6667, 0.3333, 0.3656], ["Si", 0.8333, 0.6667, 0.3656], ["Si", 0.8333, 0.1667, 0.3656], ["C", 0.1667, 0.6667, 0.3523], ["C", 0.3333, 0.0, 0.3523], ["C", 0.1667, 0.1667, 0.3523], ["C", 0.3333, 0.5, 0.3523], ["C", 0.5, 0.8333, 0.3523], ["C", 0.5, 0.3333, 0.3523], ["C", 0.6667, 0.6667, 0.3523], ["C", 0.8333, 0.0, 0.3523], ["C", 0.6667, 0.1667, 0.3523], ["C", 0.8333, 0.5, 0.3523], ["C", 0.0, 0.8333, 0.3523], ["C", 0.0, 0.3333, 0.3523], ["H", 0.1667, 0.6667, 0.3297], ["H", 0.3333, 0.0, 0.3297], ["H", 0.1667, 0.1667, 0.3297], ["H", 0.3333, 0.5, 0.3297], ["H", 0.5, 0.8333, 0.3297], ["H", 0.5, 0.3333, 0.3297], ["H", 0.6667, 0.6667, 0.3297], ["H", 0.8333, 0.0, 0.3297], ["H", 0.6667, 0.1667, 0.3297], ["H", 0.8333, 0.5, 0.3297], ["H", 0.0, 0.8333, 0.3297], ["H", 0.0, 0.3333, 0.3297], ["Si", 0.0008, 0.4998, 0.999], ["Si", 0.1651, 0.8291, 0.9977], ["Si", 0.9998, 0.0037, 0.9986], ["Si", 0.1666, 0.3305, 0.0009], ["Si", 0.3376, 0.6681, 0.0002], ["Si", 0.3315, 0.1697, 0.9983], ["Si", 0.4986, 0.5002, 0.0001], ["Si", 0.665, 0.8311, 0.9998], ["Si", 0.4985, 0.9943, 0.9992], ["Si", 0.6667, 0.3342, 0.9989], ["Si", 0.8312, 0.6665, 0.0001], ["Si", 0.8317, 0.1643, 0.0082], ["C", 0.1673, 0.6653, 0.0127], ["C", 0.3322, 0.9997, 0.0111], ["C", 0.1662, 0.1654, 0.0137], ["C", 0.3327, 0.4993, 0.0134], ["C", 0.5012, 0.833, 0.0141], ["C", 0.5008, 0.3333, 0.0127], ["C", 0.6655, 0.666, 0.0135], ["C", 0.8315, 0.9977, 0.0139], ["C", 0.6645, 0.1665, 0.0126], ["C", 0.8339, 0.4992, 0.0125], ["C", 0.0002, 0.8341, 0.0118], ["C", 0.9992, 0.3328, 0.0134], ["Si", 0.1667, 0.6669, 0.0525], ["Si", 0.3322, 0.9994, 0.0519], ["Si", 0.1672, 0.1659, 0.0529], ["Si", 0.3338, 0.4999, 0.053], ["Si", 0.4996, 0.8327, 0.0531], ["Si", 0.5001, 0.3336, 0.0526], ["Si", 0.6658, 0.6662, 0.053], ["Si", 0.833, 0.9988, 0.0539], ["Si", 0.6653, 0.1667, 0.0536], ["Si", 0.8334, 0.5003, 0.0526], ["Si", 0.0008, 0.8338, 0.0521], ["Si", 0.0005, 0.3339, 0.0539], ["C", 0.1667, 0.5, 0.0663], ["C", 0.3333, 0.8333, 0.0663], ["C", 0.1667, 1.0, 0.0663], ["C", 0.3333, 0.3333, 0.0663], ["C", 0.5, 0.6667, 0.0663], ["C", 0.5, 0.1667, 0.0663], ["C", 0.6667, 0.5, 0.0663], ["C", 0.8333, 0.8333, 0.0663], ["C", 0.6667, 1.0, 0.0663], ["C", 0.8333, 0.3333, 0.0663], ["C", 0.0, 0.6667, 0.0663], ["C", 0.0, 0.1667, 0.0663], ["Si", 0.1667, 0.5, 0.1062], ["Si", 0.3333, 0.8333, 0.1062], ["Si", 0.1667, 1.0, 0.1062], ["Si", 0.3333, 0.3333, 0.1062], ["Si", 0.5, 0.6667, 0.1062], ["Si", 0.5, 0.1667, 0.1062], ["Si", 0.6667, 0.5, 0.1062], ["Si", 0.8333, 0.8333, 0.1062], ["Si", 0.6667, 1.0, 0.1062], ["Si", 0.8333, 0.3333, 0.1062], ["Si", 0.0, 0.6667, 0.1062], ["Si", 0.0, 0.1667, 0.1062], ["C", 0.1667, 0.6667, 0.1195], ["C", 0.3333, 0.0, 0.1195], ["C", 0.1667, 0.1667, 0.1195], ["C", 0.3333, 0.5, 0.1195], ["C", 0.5, 0.8333, 0.1195], ["C", 0.5, 0.3333, 0.1195], ["C", 0.6667, 0.6667, 0.1195], ["C", 0.8333, 0.0, 0.1195], ["C", 0.6667, 0.1667, 0.1195], ["C", 0.8333, 0.5, 0.1195], ["C", 0.0, 0.8333, 0.1195], ["C", 0.0, 0.3333, 0.1195], ["Si", 0.1667, 0.6667, 0.1593], ["Si", 0.3333, 0.0, 0.1593], ["Si", 0.1667, 0.1667, 0.1593], ["Si", 0.3333, 0.5, 0.1593], ["Si", 0.5, 0.8333, 0.1593], ["Si", 0.5, 0.3333, 0.1593], ["Si", 0.6667, 0.6667, 0.1593], ["Si", 0.8333, 0.0, 0.1593], ["Si", 0.6667, 0.1667, 0.1593], ["Si", 0.8333, 0.5, 0.1593], ["Si", 0.0, 0.8333, 0.1593], ["Si", 0.0, 0.3333, 0.1593], ["C", 1.0, 0.5, 0.1725], ["C", 0.1667, 0.8333, 0.1725], ["C", 0.0, 0.0, 0.1725], ["C", 0.1667, 0.3333, 0.1725], ["C", 0.3333, 0.6667, 0.1725], ["C", 0.3333, 0.1667, 0.1725], ["C", 0.5, 0.5, 0.1725], ["C", 0.6667, 0.8333, 0.1725], ["C", 0.5, 1.0, 0.1725], ["C", 0.6667, 0.3333, 0.1725], ["C", 0.8333, 0.6667, 0.1725], ["C", 0.8333, 0.1667, 0.1725], ["Si", 1.0, 0.5, 0.2124], ["Si", 0.1667, 0.8333, 0.2124], ["Si", 0.0, 0.0, 0.2124], ["Si", 0.1667, 0.3333, 0.2124], ["Si", 0.3333, 0.6667, 0.2124], ["Si", 0.3333, 0.1667, 0.2124], ["Si", 0.5, 0.5, 0.2124], ["Si", 0.6667, 0.8333, 0.2124], ["Si", 0.5, 1.0, 0.2124], ["Si", 0.6667, 0.3333, 0.2124], ["Si", 0.8333, 0.6667, 0.2124], ["Si", 0.8333, 0.1667, 0.2124], ["C", 0.1667, 0.6667, 0.2257], ["C", 0.3333, 0.0, 0.2257], ["C", 0.1667, 0.1667, 0.2257], ["C", 0.3333, 0.5, 0.2257], ["C", 0.5, 0.8333, 0.2257], ["C", 0.5, 0.3333, 0.2257], ["C", 0.6667, 0.6667, 0.2257], ["C", 0.8333, 0.0, 0.2257], ["C", 0.6667, 0.1667, 0.2257], ["C", 0.8333, 0.5, 0.2257], ["C", 0.0, 0.8333, 0.2257], ["C", 0.0, 0.3333, 0.2257], ["H", 0.1667, 0.6667, 0.2483], ["H", 0.3333, 0.0, 0.2483], ["H", 0.1667, 0.1667, 0.2483], ["H", 0.3333, 0.5, 0.2483], ["H", 0.5, 0.8333, 0.2483], ["H", 0.5, 0.3333, 0.2483], ["H", 0.6667, 0.6667, 0.2483], ["H", 0.8333, 0.0, 0.2483], ["H", 0.6667, 0.1667, 0.2483], ["H", 0.8333, 0.5, 0.2483], ["H", 0.0, 0.8333, 0.2483], ["H", 0.0, 0.3333, 0.2483], ["O", 0.8596, 0.8528, 0.8619], ["O", 0.1668, 0.1753, 0.9134], ["O", 0.1217, 0.7854, 0.6124], ["Hf", 0.9959, 0.4102, 0.7126], ["O", 0.4354, 0.6868, 0.698], ["O", 0.0762, 0.2383, 0.8155], ["O", 0.2358, 0.3311, 0.751], ["Ba", 0.1788, 0.5764, 0.7874], ["O", 0.1579, 0.3388, 0.6144], ["Hf", 0.2687, 0.9704, 0.803], ["O", 0.7762, 0.5903, 0.9085], ["O", 0.2312, 0.484, 0.9204], ["Hf", 0.6065, 0.8143, 0.7256], ["Ba", 0.5487, 0.8445, 0.6469], ["O", 0.7132, 0.6047, 0.7854], ["O", 0.8624, 0.1984, 0.7022], ["O", 0.5533, 0.7338, 0.9016], ["O", 0.3535, 0.6802, 0.9659], ["O", 0.9846, 0.0136, 0.9654], ["O", 0.8144, 0.6546, 0.9658], ["O", 0.4795, 0.2103, 0.6665], ["O", 0.8718, 0.3556, 0.7479], ["O", 0.8259, 0.1547, 0.6141], ["O", 0.2342, 0.0375, 0.7049], ["Ba", 0.6128, 0.5826, 0.8725], ["Hf", 0.4262, 0.217, 0.704], ["O", 0.6684, 0.8329, 0.9658], ["O", 0.4964, 0.4982, 0.9651], ["O", 0.9623, 0.4838, 0.6122], ["O", 0.331, 0.1895, 0.9642], ["O", 0.1565, 0.3844, 0.6898], ["Hf", 0.7037, 0.15, 0.734], ["Ba", 0.7256, 0.2644, 0.6494], ["O", 0.5727, 0.9753, 0.7087], ["O", 0.4296, 0.3987, 0.6994], ["O", 0.6709, 0.3749, 0.612], ["Hf", 0.1794, 0.643, 0.9394], ["Ba", 0.9557, 0.6361, 0.8608], ["Hf", 0.9286, 0.2967, 0.8365], ["Ba", 0.9783, 0.8505, 0.9291], ["O", 0.429, 0.9335, 0.8171], ["Hf", 0.5432, 0.633, 0.7846], ["O", 0.3786, 0.476, 0.8033], ["O", 0.6669, 0.0326, 0.9168], ["Ba", 0.1451, 0.5638, 0.646], ["O", 0.0923, 0.5037, 0.8375], ["O", 0.1602, 0.3281, 0.9672], ["O", 0.3484, 0.6739, 0.614], ["Ba", 0.3817, 0.3861, 0.6444], ["O", 0.3528, 0.8172, 0.9183], ["O", 0.512, 0.9911, 0.9655], ["O", 0.1586, 0.8077, 0.9631], ["O", 0.1339, 0.896, 0.8336], ["Ba", 0.2972, 0.8433, 0.7286], ["O", 0.1811, 0.5588, 0.7325], ["Hf", 0.3241, 0.4904, 0.7187], ["O", 0.1841, 0.809, 0.7756], ["Hf", 0.2339, 0.2584, 0.7909], ["Ba", 0.9868, 0.136, 0.647], ["O", 0.7785, 0.817, 0.7102], ["O", 0.743, 0.994, 0.754], ["O", 0.0103, 0.4928, 0.9646], ["O", 0.9346, 0.516, 0.6882], ["O", 0.0802, 0.6347, 0.9041], ["Ba", 0.0177, 0.063, 0.7295], ["Ba", 0.4391, 0.0967, 0.9269], ["Hf", 0.2979, 0.344, 0.9362], ["O", 0.4966, 0.0049, 0.6156], ["Ba", 0.7515, 0.5613, 0.7282], ["Ba", 0.1095, 0.1028, 0.863], ["Hf", 0.5931, 0.9601, 0.7923], ["Ba", 0.8982, 0.8738, 0.8072], ["O", 0.4854, 0.3819, 0.915], ["O", 0.5315, 0.5975, 0.7416], ["O", 0.6229, 0.7984, 0.8125], ["Hf", 0.6595, 0.493, 0.9417], ["O", 0.9292, 0.2048, 0.8716], ["O", 0.5437, 0.5401, 0.6108], ["O", 0.667, 0.3344, 0.9636], ["O", 0.796, 0.3797, 0.8405], ["O", 0.3667, 0.1968, 0.8095], ["Ba", 0.8237, 0.6661, 0.6268], ["Ba", 0.6861, 0.9594, 0.866], ["O", 0.3295, 0.1821, 0.6123], ["O", 0.4757, 0.7745, 0.7651], ["Ba", 0.6444, 0.322, 0.7982], ["O", 0.5483, 0.0838, 0.7662], ["Hf", 0.5418, 0.8448, 0.9353], ["O", 0.7591, 0.1221, 0.814], ["O", 0.0087, 0.9779, 0.6131], ["Ba", 0.9358, 0.2324, 0.9293], ["O", 0.704, 0.8296, 0.6126], ["Ba", 0.2898, 0.6354, 0.8754], ["O", 0.6092, 0.2731, 0.7234], ["O", 0.1328, 0.0479, 0.7783], ["Ba", 0.2711, 0.9862, 0.6433]]}, "definitions": "The barrier for holes is the channel's valence edge less the insulator's, and that for electrons is the insulator's conduction edge less the channel's. By our own rule, the glass's valence edge passes over one filled level for every 20 anions, which in oxides usually puts it 0.2 to 0.7 eV under the highest, and with nitrogen can put it further. Its conduction edge passes over up to as many empty levels that are spread over fewer than ten atoms.", "run_times": ["r²SCAN and HSE06 on the channel's crystal (8 atoms): 8 s on 16 vCPUs (Intel Xeon).", "melt, quench and vibrations of the glass with PET-MAD, 6 runs (96 atoms): 1,616 to 1,726 s each on 4 vCPUs (AMD EPYC).", "r²SCAN relaxation of the glass in the DFT code, 6 runs (96 atoms): 256 to 1,363 s each on 16 vCPUs (AMD EPYC, Intel Xeon).", "levels of the glass in the DFT code, once with HSE06 and twice with dielectric-dependent PBE0, 6 runs (96 atoms): 517 to 951 s each on 16 vCPUs (AMD EPYC).", "melt and quench of the insulator on the channel with PET-MAD, 10 runs (264 atoms): 1,079 to 1,382 s each on 16 vCPUs (AMD EPYC).", "r²SCAN relaxation of the stack in the DFT code, 10 runs (360 atoms): 238 to 875 s each on 16 vCPUs (Intel Xeon)."]}